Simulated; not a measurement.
{"formula": "K3CmSb2O6", "space_group": "P-3m1", "property": "Mössbauer parameters", "of": {"nucleus": "121Sb"}, "method": {"name": "r²SCAN", "program": "dft", "known_error": "In our tests its isomer shifts missed 16 measured ones by 0.5 mm/s on average, and its quadrupole couplings missed 83 measured ones of various elements, three of them Sb's, by 10% in the median."}, "notes": ["The parameters are for atoms at rest. Velocities are for the γ ray of 37.13 keV. The coupling is eQVzz, for the ground level's tabulated quadrupole moment Q of −543 mb (Stone, IAEA, INDC(NDS)-0833, 2021).", "The hyperfine field rests on the calculated magnetic order, leaves out its orbital and dipolar parts, and isn't given as a value. At Sb in Pd₂MnSb it was 15% too large (Phys. Rev. C 13, OSTI 7362589).", "The isomer shift is against InSb, from the density at the nucleus by a straight line that is fitted to the measured shifts of 16 sites. In our tests that line put InSb itself at +0.47 mm/s, and not at zero. How well it ranks similar crystals hasn't been tested.", "Spin–orbit coupling is left out, which can move the gradients at and beside Cm and Sb. In our tests it moved some heavy elements' by next to nothing, and Bi's in Bi₂Se₃ by over half.", "The gradients are those of the magnetic state, whose order, uneven filling of the orbitals or slight distortion can give a site a gradient or an asymmetry that the structure's symmetry forbids.", "The remaining notes are on the crystal's structure and ground state.", "Nearly all the compounds of Cm from which the hull is built are copies of like elements' compounds, so a missing competing phase is likelier than usual.", "The gap in r²SCAN is typically 20 to 30% too narrow, by our tests.", "With spin–orbit coupling a gap in r²SCAN is usually too narrow, so it needn't be nearer the real one than the gap without.", "r²SCAN can choose the wrong magnetic order, or give one to a crystal that really has none."], "values": {"sites": {"Sb": {"isomer_shift_mm_per_s": 0.51, "quadrupole_coupling_mm_per_s": 13.79, "Vzz_1e21_V_per_m2": -31.4, "asymmetry": 0, "Vzz_axis": "along c", "contact_hyperfine_field_T": null}}}, "structure": {"cell": {"a": 6.138, "c": 7.139}, "sites": [["K", "1a", 0, 0, 0], ["K", "2d", "1/3", "2/3", 0.3576], ["Cm", "1b", 0, 0, 0.5], ["Sb", "2d", "1/3", "2/3", 0.8299], ["O", "6i", 0.1751, 0.8249, 0.6961]], "relaxed_in": "r²SCAN", "starting_structure": "a guess, made by putting other elements into another crystal's structure, with its cell estimated from like compounds, by learned potentials and a fit to DFT's volumes"}, "ground_state": {"method": "r²SCAN", "program": "dft", "energy_above_hull_meV_per_atom": 0, "magnetic_order": "antiferromagnetic"}, "notes_on_the_results": {"notes": ["At Sb the calculation gives a contact hyperfine field of size 0.6 T.", "By Löwdin's projections, Sb's valence shell holds 1.51 s and 2.21 p electrons, of which the p orbital along the axis of Vzz holds 1.01 electrons, and the two across it 0.60 each on average. These counts move charge from anions to cations, so they compare only between sites with like neighbours, and to about 0.03 electron. In our tests such counts followed large changes of a gradient, but not always those of about 10%. In a few test crystals an s electron was worth about −19 mm/s of shift, and a p electron +1."]}, "run_times": {"this_property": ["r²SCAN single point with electric field gradients (24 atoms, 90 k-points, spin-polarised): 66 s on 16 vCPUs (Intel Xeon).", "r²SCAN single point (24 atoms, 90 k-points, spin-polarised): 66 s on 16 vCPUs (Intel Xeon).", "Together these used 35 vCPU-minutes."]}}